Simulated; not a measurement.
{"series": "The ions of FeF(CO)ₙ, in the gas", "what_changes": "the number of CO ligands, n", "about": "These values are gathered from the members' own records, and the series may have further members that aren't given here. A pair of members is compared in the methods that have both. The methods disagree on it if two put it in opposite orders, each by more than any stated margin, and it's otherwise too close to tell if one is within that margin. Signs are counted likewise. A percentage is null where the mean size is within the margin. Agreement between methods doesn't show that they're right.", "quantities": [{"quantity": "the vertical ionisation energy, in eV", "methods_and_checks": ["Single points in PySCF, in a triple-zeta basis with diffuse functions (quadruple zeta for CCSD(T)), on ωB97X-D3(BJ) structures, with a shared spin–orbit shift and, unless the value is vertical, zero-point energy. A member may never have been made. The check that follows covers only the members that are marked as within it. On 24 measured vertical ionisation energies of transition metals' compounds (d⁰ and d¹⁰ halides and oxides, metallocenes and two carbonyls), ωB97M-V is off by a mean of 0.22 eV (2.3%), which passes the limit of 5% that was set beforehand, as do its trends."], "members": [{"member": "FeF", "note": "The quartet of FeF lies too close to its sextet to be sure of its spin.", "ωB97M-V": 8.17, "PBE0-D3(BJ)": 8.37, "r²SCAN-D4": 8.44, "B2GP-PLYP-D3(BJ)": 8.32, "CCSD(T)": 8.36}, {"member": "FeF(CO)", "note": "The lowest state of FeF(CO)⁺ at the neutral's structure differs from the neutral's by more than one electron's orbital, so a spectrum's first strong band may be another's. In the reference determinant of B2GP-PLYP-D3(BJ), FeF(CO) is a mixture of spins (⟨S²⟩ is 4.07, against 3.75 for a pure quartet), which makes B2GP-PLYP-D3(BJ) less sure.", "ωB97M-V": 8.69, "PBE0-D3(BJ)": 8.85, "r²SCAN-D4": 9.1, "B2GP-PLYP-D3(BJ)": 8.99, "CCSD(T)": 8.72}, {"member": "FeF(CO)2", "note": "The methods disagree on the spin of FeF(CO)2: the doublet is lower in r²SCAN-D4 and B2GP-PLYP-D3(BJ), by up to 0.37 eV. The relaxed FeF(CO)2 is taken as the quartet in every method. In the reference determinant of CCSD(T), FeF(CO)2 is a mixture of spins (⟨S²⟩ is 4.07, against 3.75 for a pure quartet), which makes CCSD(T) and B2GP-PLYP-D3(BJ) less sure.", "ωB97M-V": 8.08, "PBE0-D3(BJ)": 8.25, "r²SCAN-D4": 8.51, "B2GP-PLYP-D3(BJ)": 7.92, "CCSD(T)": 7.99}, {"member": "FeF(CO)3", "note": "The methods disagree on the spin of FeF(CO)3: the doublet is lower in r²SCAN-D4, by up to 0.13 eV. The relaxed FeF(CO)3 is taken as the quartet in every method. In the reference determinant of B2GP-PLYP-D3(BJ), FeF(CO)3 is a mixture of spins (⟨S²⟩ is 4.19, against 3.75 for a pure quartet), which makes B2GP-PLYP-D3(BJ) less sure.", "ωB97M-V": 8.05, "PBE0-D3(BJ)": 8.22, "r²SCAN-D4": 8.57, "B2GP-PLYP-D3(BJ)": 8.17, "CCSD(T)": 8.03}, {"member": "FeF(CO)4", "note": "ωB97M-V lies 0.33 eV outside the other functionals' range for this value, so the main value is unsure. In smaller compounds of transition metals where it did so, CCSD(T) usually lay towards the others.", "ωB97M-V": 8.14, "PBE0-D3(BJ)": 8.47, "r²SCAN-D4": 8.58, "B2GP-PLYP-D3(BJ)": 9.12}], "agreement": {"margin": 0.05, "all methods": {"on_each_member's_sign": {"agree": 5, "disagree": 0}, "on_each_pair's_order": {"agree": 4, "disagree": 3, "too_close_to_tell": 3}}, "PBE0-D3(BJ) against ωB97M-V": {"on_each_member's_sign": {"agree": 5, "disagree": 0}, "on_each_pair's_order": {"agree": 8, "disagree": 0, "too_close_to_tell": 2}, "mean_difference": 0.206, "mean_absolute_difference_as_percent_of_the_mean_size": 2.5, "mean_absolute_difference_in_changes_between_members_as_percent_of_their_mean_size": 27.0}, "r²SCAN-D4 against ωB97M-V": {"on_each_member's_sign": {"agree": 5, "disagree": 0}, "on_each_pair's_order": {"agree": 5, "disagree": 2, "too_close_to_tell": 3}, "mean_difference": 0.414, "mean_absolute_difference_as_percent_of_the_mean_size": 5.0, "mean_absolute_difference_in_changes_between_members_as_percent_of_their_mean_size": 38.7}, "B2GP-PLYP-D3(BJ) against ωB97M-V": {"on_each_member's_sign": {"agree": 5, "disagree": 0}, "on_each_pair's_order": {"agree": 7, "disagree": 1, "too_close_to_tell": 2}, "mean_difference": 0.278, "mean_absolute_difference_as_percent_of_the_mean_size": 4.2, "mean_absolute_difference_in_changes_between_members_as_percent_of_their_mean_size": 179.6}, "CCSD(T) against ωB97M-V": {"on_each_member's_sign": {"agree": 4, "disagree": 0}, "on_each_pair's_order": {"agree": 5, "disagree": 0, "too_close_to_tell": 1}, "mean_difference": 0.0275, "mean_absolute_difference_as_percent_of_the_mean_size": 1.0, "mean_absolute_difference_in_changes_between_members_as_percent_of_their_mean_size": 44.3}}}, {"quantity": "the adiabatic ionisation energy, in eV", "methods_and_checks": ["Single points in PySCF, in a triple-zeta basis with diffuse functions (quadruple zeta for CCSD(T)), on ωB97X-D3(BJ) structures, with a shared spin–orbit shift and, unless the value is vertical, zero-point energy. A member may never have been made. Each ion has the lowest form that any start reached. Other isomers weren't searched for, and may lie lower. The check that follows covers only the members that are marked as within it. On 23 measured adiabatic ionisation energies of transition metals' compounds (small oxides, carbonyls, Cp compounds and three monofluorides), ωB97M-V is off by a mean of 0.22 eV (2.9%), which passes the limit of 5% that was set beforehand, as do its trends."], "members": [{"member": "FeF", "note": "The quartet of FeF lies too close to its sextet to be sure of its spin.", "ωB97M-V": 8.07, "PBE0-D3(BJ)": 8.26, "r²SCAN-D4": 8.31, "B2GP-PLYP-D3(BJ)": 8.22, "CCSD(T)": 8.25}, {"member": "FeF(CO)", "note": "In the reference determinant of B2GP-PLYP-D3(BJ), FeF(CO) is a mixture of spins (⟨S²⟩ is 4.07, against 3.75 for a pure quartet), which makes B2GP-PLYP-D3(BJ) less sure.", "ωB97M-V": 7.81, "PBE0-D3(BJ)": 8.04, "r²SCAN-D4": 8.5, "B2GP-PLYP-D3(BJ)": 8.12, "CCSD(T)": 7.89}, {"member": "FeF(CO)2", "note": "The methods disagree on the spin of FeF(CO)2: the doublet is lower in r²SCAN-D4 and B2GP-PLYP-D3(BJ), by up to 0.37 eV. The relaxed FeF(CO)2 is taken as the quartet in every method. In the reference determinant of CCSD(T), FeF(CO)2 is a mixture of spins (⟨S²⟩ is 4.07, against 3.75 for a pure quartet), which makes CCSD(T) and B2GP-PLYP-D3(BJ) less sure.", "ωB97M-V": 7.47, "PBE0-D3(BJ)": 7.72, "r²SCAN-D4": 8.18, "B2GP-PLYP-D3(BJ)": 7.34, "CCSD(T)": 7.46}, {"member": "FeF(CO)3", "note": "The methods disagree on the spin of FeF(CO)3: the doublet is lower in r²SCAN-D4, by up to 0.13 eV. The relaxed FeF(CO)3 is taken as the quartet in every method. CCSD(T) is unsure, since its triples move it by 0.67 eV for this value. Its own record has more doubts.", "ωB97M-V": 7.37, "PBE0-D3(BJ)": 7.68, "r²SCAN-D4": 8.31, "B2GP-PLYP-D3(BJ)": 7.56, "CCSD(T)": 7.51}, {"member": "FeF(CO)4", "note": "The methods disagree on the spin of FeF(CO)4⁺: the singlet is lower in r²SCAN-D4, by up to 0.75 eV. The relaxed FeF(CO)4⁺ is taken as the quintet in every method. The methods disagree on the spin of FeF(CO)4⁺: the triplet is lower in r²SCAN-D4, by up to 0.14 eV. The relaxed FeF(CO)4⁺ is taken as the quintet in every method. Its own record has more doubts.", "ωB97M-V": 7.43, "PBE0-D3(BJ)": 7.9, "B2GP-PLYP-D3(BJ)": 8.56}]}, {"quantity": "the adiabatic electron affinity, in eV", "methods_and_checks": ["Single points in PySCF, in a triple-zeta basis with diffuse functions (quadruple zeta for CCSD(T)), on ωB97X-D3(BJ) structures, with a shared spin–orbit shift and, unless the value is vertical, zero-point energy. A member may never have been made. Each ion has the lowest form that any start reached. Other isomers weren't searched for, and may lie lower. The check that follows covers only the members that are marked as within it. On 36 measured adiabatic electron affinities of transition metals' compounds (mostly oxides and carbonyls, with only two halides), ωB97M-V is off by a mean of 0.20 eV (9.8%), which passes the limit of 12% that was set beforehand, as do its trends."], "members": [{"member": "FeF", "note": "The quartet of FeF lies too close to its sextet to be sure of its spin.", "ωB97M-V": 1.54, "PBE0-D3(BJ)": 1.3, "r²SCAN-D4": 1.39, "B2GP-PLYP-D3(BJ)": 1.32, "CCSD(T)": 1.43}, {"member": "FeF(CO)", "note": "In the reference determinant of B2GP-PLYP-D3(BJ), FeF(CO) is a mixture of spins (⟨S²⟩ is 4.07, against 3.75 for a pure quartet), which makes B2GP-PLYP-D3(BJ) less sure. In ωB97M-V, FeF(CO)⁻ is a mixture of spins (⟨S²⟩ is 2.54, against 2.00 for a pure triplet), and no energy is corrected for that.", "ωB97M-V": 1.26, "PBE0-D3(BJ)": 1.21, "r²SCAN-D4": 1.29, "B2GP-PLYP-D3(BJ)": 0.8, "CCSD(T)": 1.52}, {"member": "FeF(CO)2", "note": "The methods disagree on the spin of FeF(CO)2: the doublet is lower in r²SCAN-D4 and B2GP-PLYP-D3(BJ), by up to 0.37 eV. The relaxed FeF(CO)2 is taken as the quartet in every method. ωB97M-V is 0.39 eV from CCSD(T) for this value, so the main value is unsure. Its own record has more doubts.", "ωB97M-V": 1.64, "PBE0-D3(BJ)": 1.87, "r²SCAN-D4": 2.32, "B2GP-PLYP-D3(BJ)": 1.76, "CCSD(T)": 2.03}, {"member": "FeF(CO)3", "note": "The methods disagree on the spin of FeF(CO)3: the doublet is lower in r²SCAN-D4, by up to 0.13 eV. The relaxed FeF(CO)3 is taken as the quartet in every method. ωB97M-V is 0.47 eV from CCSD(T) for this value, so the main value is unsure. Its own record has more doubts.", "ωB97M-V": 2.06, "PBE0-D3(BJ)": 2.42, "r²SCAN-D4": 2.94, "B2GP-PLYP-D3(BJ)": 2.06, "CCSD(T)": 2.54}, {"member": "FeF(CO)4", "note": "The double hybrid lies 0.87 eV outside the other functionals' range for this value. Either side may be wrong, as where one determinant describes a species badly.", "ωB97M-V": 2.04, "PBE0-D3(BJ)": 2.28, "r²SCAN-D4": 2.67, "B2GP-PLYP-D3(BJ)": 3.54}], "agreement": {"margin": 0.05, "all methods": {"on_each_member's_sign": {"agree": 5, "disagree": 0}, "on_each_pair's_order": {"agree": 8, "disagree": 2}}, "PBE0-D3(BJ) against ωB97M-V": {"on_each_member's_sign": {"agree": 5, "disagree": 0}, "on_each_pair's_order": {"disagree": 0, "too_close_to_tell": 1}, "mean_difference": 0.108, "mean_absolute_difference_as_percent_of_the_mean_size": 13.1, "mean_absolute_difference_in_changes_between_members_as_percent_of_their_mean_size": 71.0}, "r²SCAN-D4 against ωB97M-V": {"on_each_member's_sign": {"agree": 5, "disagree": 0}, "on_each_pair's_order": {"disagree": 0, "too_close_to_tell": 1}, "mean_difference": 0.414, "mean_absolute_difference_as_percent_of_the_mean_size": 27.8, "mean_absolute_difference_in_changes_between_members_as_percent_of_their_mean_size": 129.0}, "B2GP-PLYP-D3(BJ) against ωB97M-V": {"on_each_member's_sign": {"agree": 5, "disagree": 0}, "on_each_pair's_order": {"disagree": 0, "too_close_to_tell": 1}, "mean_difference": 0.188, "mean_absolute_difference_as_percent_of_the_mean_size": 26.9, "mean_absolute_difference_in_changes_between_members_as_percent_of_their_mean_size": 202.9}, "CCSD(T) against ωB97M-V": {"on_each_member's_sign": {"agree": 4, "disagree": 0}, "on_each_pair's_order": {"agree": 5, "disagree": 1}, "mean_difference": 0.255, "mean_absolute_difference_as_percent_of_the_mean_size": 19.1, "mean_absolute_difference_in_changes_between_members_as_percent_of_their_mean_size": 76.0}}}, {"quantity": "the peak of the total cross section for ionisation by electrons, in Å²", "methods_and_checks": ["The binary-encounter-Bethe (BEB) model, on PySCF's Hartree–Fock orbitals with its threshold moved to DFT's ionisation energy, or on G₀W₀'s levels from ωB97X-D3(BJ). Both have core potentials beyond Ne. On 1 measured peak cross section of a transition metal's compound, BEB on Hartree–Fock's levels is off by 0.30 Å² (2.0%), but that is too few to judge."], "members": [{"member": "FeF", "note": "The quartet of FeF lies too close to its sextet to be sure of its spin.", "BEB on Hartree–Fock's levels": 4.37, "BEB on G₀W₀'s levels": 5.13}, {"member": "FeF(CO)", "note": "In the reference determinant of B2GP-PLYP-D3(BJ), FeF(CO) is a mixture of spins (⟨S²⟩ is 4.07, against 3.75 for a pure quartet), which makes B2GP-PLYP-D3(BJ) less sure.", "BEB on Hartree–Fock's levels": 6.64, "BEB on G₀W₀'s levels": 8.29}, {"member": "FeF(CO)2", "note": "The methods disagree on the spin of FeF(CO)2: the doublet is lower in r²SCAN-D4 and B2GP-PLYP-D3(BJ), by up to 0.37 eV. The relaxed FeF(CO)2 is taken as the quartet in every method. In the reference determinant of CCSD(T), FeF(CO)2 is a mixture of spins (⟨S²⟩ is 4.07, against 3.75 for a pure quartet), which makes CCSD(T) and B2GP-PLYP-D3(BJ) less sure.", "BEB on Hartree–Fock's levels": 8.7, "BEB on G₀W₀'s levels": 11.2}, {"member": "FeF(CO)3", "note": "The methods disagree on the spin of FeF(CO)3: the doublet is lower in r²SCAN-D4, by up to 0.13 eV. The relaxed FeF(CO)3 is taken as the quartet in every method. In the reference determinant of B2GP-PLYP-D3(BJ), FeF(CO)3 is a mixture of spins (⟨S²⟩ is 4.19, against 3.75 for a pure quartet), which makes B2GP-PLYP-D3(BJ) less sure.", "BEB on Hartree–Fock's levels": 10.9, "BEB on G₀W₀'s levels": 14.1}, {"member": "FeF(CO)4", "BEB on Hartree–Fock's levels": 13.5, "BEB on G₀W₀'s levels": 16.9}], "agreement": {"BEB on G₀W₀'s levels against BEB on Hartree–Fock's levels": {"on_each_member's_sign": {"agree": 5, "disagree": 0}, "on_each_pair's_order": {"agree": 10, "disagree": 0}, "mean_difference": 2.3, "mean_absolute_difference_as_percent_of_the_mean_size": 26.1, "mean_absolute_difference_in_changes_between_members_as_percent_of_their_mean_size": 30.3}}}, {"quantity": "the mean static electronic polarisability, in Å³", "methods_and_checks": ["ωB97M-V without its VV10 term, in PySCF, with all electrons in x2c-TZVPPall and diffuse functions. The polarisability is the electronic part alone, from the dipole in small static fields. The check that follows covers only the members that are marked as within it. On 16 measured polarisabilities (of hydrides, halides, three metallocenes and OsO4), ωB97M-V is off by a mean of 0.31 Å³ (3.6%), which passes the limit of 6% that was set beforehand, as do its trends."], "members": [{"member": "FeF", "note": "The quartet of FeF lies too close to its sextet to be sure of its spin.", "ωB97M-V": 6.42}, {"member": "FeF(CO)", "note": "In the reference determinant of B2GP-PLYP-D3(BJ), FeF(CO) is a mixture of spins (⟨S²⟩ is 4.07, against 3.75 for a pure quartet), which makes B2GP-PLYP-D3(BJ) less sure.", "ωB97M-V": 7.25}, {"member": "FeF(CO)2", "note": "The methods disagree on the spin of FeF(CO)2: the doublet is lower in r²SCAN-D4 and B2GP-PLYP-D3(BJ), by up to 0.37 eV. The relaxed FeF(CO)2 is taken as the quartet in every method. In the reference determinant of CCSD(T), FeF(CO)2 is a mixture of spins (⟨S²⟩ is 4.07, against 3.75 for a pure quartet), which makes CCSD(T) and B2GP-PLYP-D3(BJ) less sure.", "ωB97M-V": 9.52}, {"member": "FeF(CO)3", "note": "The methods disagree on the spin of FeF(CO)3: the doublet is lower in r²SCAN-D4, by up to 0.13 eV. The relaxed FeF(CO)3 is taken as the quartet in every method. In the reference determinant of B2GP-PLYP-D3(BJ), FeF(CO)3 is a mixture of spins (⟨S²⟩ is 4.19, against 3.75 for a pure quartet), which makes B2GP-PLYP-D3(BJ) less sure.", "ωB97M-V": 11.7}, {"member": "FeF(CO)4", "ωB97M-V": 12.9}]}]}